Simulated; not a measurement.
{"formula": "Hf2V3Pt", "space_group": "R-3m", "property": "plasma frequency and Fermi velocity", "method": {"name": "r²SCAN", "program": "The DFT code and BoltzTraP2 26.3.1", "known_error": "In our tests on 28 metals, its plasma frequencies missed the measured ones by 13% in the median and were mostly too high, most of all in the magnets Fe and FeSn, at 1.7 and 2.6 times the measured."}, "notes": ["BoltzTraP2 interpolated the bands from 580 irreducible k-points. The sums over the Fermi surface are at 300 K, without spin–orbit coupling. The plasma frequency is Drude's, unscreened. All electrons are taken to have one mean free path λ, which isn't calculated. Correlations that make electrons heavier are left out."], "structure": {"cell": {"a": 5.082, "c": 13.086}, "sites": [["Hf", "6c", 0, 0, 0.3749], ["V", "9d", 0.5, 0, 0.5], ["Pt", "3a", 0, 0, 0]], "relaxed_in": "r²SCAN", "starting_structure": "a calculated one from the Alexandria database"}, "values": {"plasma_frequency_eV": 3.14, "rms_fermi_velocity_1e5_m_per_s": 2.71, "resistivity_times_mean_free_path_1e-16_ohm_m2": 14.6, "lowest_plasma_frequency_eV": 2.5, "highest_plasma_frequency_eV": 3.42, "resistivity_times_mean_free_path_along_best_axis_1e-16_ohm_m2": 12.7, "resistivity_times_mean_free_path_along_worst_axis_1e-16_ohm_m2": 21.1}, "ground_state": {"method": "r²SCAN", "program": "dft", "energy_above_hull_meV_per_atom": 0, "magnetic_order": "none"}, "notes_on_the_results": {"notes": ["The plasma frequency is 3.42 eV in the ab plane and 2.50 along c, with a root mean square of 3.14. On their own k-mesh, these sums have 0.83 states per eV and atom at the Fermi level.", "The resistivity times λ is 12.7 × 10⁻¹⁶ Ω m² in the ab plane and 21.1 along c, with a harmonic mean of 14.6."]}, "run_times": {"this_property": ["r²SCAN single point with band energies, 4 runs (6 atoms, 448 k-points): from 17 s (bands at 85 k-points) to 30 s (bands at 320 k-points) on 4 vCPUs (AMD EPYC), summing to 1.7 min.", "r²SCAN single point with band energies (6 atoms, 448 k-points, bands at 580 k-points): 11 s on 16 vCPUs (AMD EPYC).", "BoltzTraP2, band interpolation and Boltzmann transport, 3 runs (6 atoms, 6 bands): from 6 s (85 irreducible k-points) to 8 s (580 irreducible k-points) on 4 vCPUs (AMD EPYC), summing to 20 s.", "Together these used 11 vCPU-minutes."]}}